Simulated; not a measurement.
{"formula": "Tl3Ac2BiS6", "space_group": "C2/m", "property": "orbital make-up of the electronic states", "method": {"name": "r²SCAN+rVV10, with Löwdin's projections of the states", "program": "our DFT code", "known_error": "In our tests on 61 crystals, our DFT code and VASP agreed within 0.05 eV on a centre and 1 point on a share nine times in ten, but another choice of orbitals often changes a share by 10 to 60% of itself, and typically moves a centre by 0.1 eV, or by 0.3 for an early metal's d and 0.7 for a metal's p."}, "notes": ["Our DFT code projects the states on free atoms' orbitals, made orthogonal by Löwdin's method, and our own script averages over energy, so counts and shares are approximate.", "A shell's centre is the mean energy of the middle 80% of its filled states, over all its element's atoms, and its marks are the means around their 10% and 90% points. Its count includes its share of the bonds, so a formally empty shell has one too.", "Energies are from the valence-band top, and states are counted down to −12 eV, or −17 for Tl 6s, Tl 6p, Bi 6s, Bi 6p, Ac 6d and S 3p. A shell may have gaps between its marks, so its centre is a mean and needn't be a level. Weight in a distant band can pull a mark far out, and the centre too.", "The shares of the highest filled and the lowest empty state are means over any states that are degenerate with them. Those within 0.3 eV can differ, since a flatter band nearby can outweigh that state.", "The rest of the states lies in shells that aren't named, such as most elements' outer s, or in no orbital, as between the atoms. Most metals' empty p shells aren't projected on, so their neighbours' counts and shares take in part of that weight.", "The d shell of Ac is wide enough to take in part of the neighbours' states, so its weight in the filled states can be too high.", "The f shell of Ac is empty in the free atom, so its count is mixed in from other states, and its weight in the filled states depends much on the projection.", "r²SCAN puts the empty f levels of Ac too low, so their share of the lowest empty states can be too high.", "These states are calculated without spin–orbit coupling, which would split Bi 6p and Tl 6p.", "The remaining notes are on the crystal's structure and ground state.", "Without spin–orbit coupling, the gap in r²SCAN+rVV10 of a compound of Pb, Bi or Po can be far wider than the real one, as it is in PbTe and Bi₂Te₃.", "With spin–orbit coupling a gap in r²SCAN+rVV10 is usually too narrow, so it needn't be nearer the real one than the gap without."], "values": {"filled_shells": {"Tl 6s": {"electrons_per_atom": 1.9, "centre_eV": -4.16, "lower_mark_eV": -5.4, "upper_mark_eV": -0.7}, "Tl 6p": {"electrons_per_atom": 0.9, "centre_eV": null, "lower_mark_eV": null, "upper_mark_eV": -1.4}, "Bi 6s": {"electrons_per_atom": 2.0, "centre_eV": -9.89, "lower_mark_eV": -12.8, "upper_mark_eV": -2.7}, "Bi 6p": {"electrons_per_atom": 2.1, "centre_eV": null, "lower_mark_eV": null, "upper_mark_eV": -2.4}, "Ac 6d": {"electrons_per_atom": 1.8, "centre_eV": null, "lower_mark_eV": null, "upper_mark_eV": -1.0}, "Ac 5f": {"electrons_per_atom": 0.5, "centre_eV": -3.16, "lower_mark_eV": -11.1, "upper_mark_eV": -0.8}, "S 3p": {"electrons_per_atom": 4.6, "centre_eV": -2.0, "lower_mark_eV": -4.1, "upper_mark_eV": -0.8}}, "shares_within_0.3_eV_of_the_valence_band_top_percent": {"S 3p": 66, "Tl 6s": 21, "Ac 5f": 4, "Ac 6d": 3, "Bi 6s": 1, "Tl 6p": 1, "Bi 6p": 1, "the rest": 3}, "shares_within_0.3_eV_of_the_conduction_band_bottom_percent": {"Tl 6p": 44, "Bi 6p": 27, "Ac 6d": 7, "S 3p": 6, "Ac 5f": 3, "Tl 6s": 1, "the rest": 12}, "shares_of_the_highest_filled_state_percent": {"S 3p": 69, "Tl 6s": 20, "Ac 5f": 5, "Bi 6p": 1, "Tl 6p": 1, "the rest": 3}, "shares_of_the_lowest_empty_state_percent": {"Tl 6p": 46, "Bi 6p": 28, "Ac 6d": 6, "S 3p": 3, "Ac 5f": 3, "the rest": 13}}, "structure": {"cell": {"a": 7.461, "b": 12.905, "c": 7.741, "beta": 108.7}, "sites": [["Tl", "2a", 0, 0, 0], ["Tl", "4g", 0, 0.3324, 0], ["Bi", "2d", 0, 0.5, 0.5], ["Ac", "4h", 0, 0.1666, 0.5], ["S", "4i", 0.2518, 0, 0.7175], ["S", "8j", 0.2311, 0.3398, 0.7122]], "relaxed_in": "r²SCAN+rVV10", "starting_structure": "a calculated one from the Alexandria database"}, "ground_state": {"method": "r²SCAN+rVV10", "program": "our DFT code", "energy_above_hull_meV_per_atom": 40, "magnetic_order": "none"}, "notes_on_the_results": {"notes": ["Part of Tl 6p lies far down, among the s bands, which pull its lower mark down to −12.5 eV, and can pull its centre too, which comes out at −4.03 eV, so neither is given as a value.", "Part of Bi 6p lies far down, among the s bands, which pull its lower mark down to −11.0 eV, and can pull its centre too, which comes out at −4.08 eV, so neither is given as a value.", "Part of Ac 6d lies far down, among the s bands, which pull its lower mark down to −12.1 eV, and can pull its centre too, which comes out at −4.13 eV, so neither is given as a value."]}, "run_times": {"this_property": ["Our DFT code, r²SCAN+rVV10 single point with density of states (12 atoms, 4×4×4 k-mesh, 648-point k-mesh for the density of states): 46 s on 16 vCPUs (Intel Xeon)."]}}